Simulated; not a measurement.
{"formula": "CuSn(BO3)2", "space_group": "P-1", "property": "magnetic ground state among collinear orders", "method": {"name": "r²SCAN", "program": "dft", "known_error": "On insulators without a U in our tests, it told rightly whether a magnet has a net moment or is an antiferromagnet in 124 of 135, missed measured ordered moments by 0.4 μB on average, and gave an order to 9 of 22 that really have none. Its competing phases and elements may have used one too. Put on one zero, their energies agreed within 0.13 meV per atom in nine of ten, but about one magnetic run in fifty ended in another state."}, "notes": ["The moments are spins alone, and a site's is that within a sphere whose radius is about 0.4 of its atom's shortest bond.", "A label such as O1 counts that element's sites, in the structure's order.", "The values with spin–orbit coupling rest on a further run, with no atom moved and the spins started along c. All the others leave it out."], "caution": "Some of these results are doubtful; see the notes after them.", "values": {"magnetic_order": "antiferromagnetic", "kind_of_order_is_decided_in_this_method": true, "net_moment_μB_per_formula_unit": 0.0, "site_moments_μB": {"Cu": [0.73, -0.73], "O1": [0.04, -0.04], "O2": [0.05, -0.05]}, "with_spin_orbit": {"sizes_of_spin_moments_μB": {"Cu": 0.73}}, "without_it_on_the_same_k_points": {"sizes_of_spin_moments_μB": {"Cu": 0.73}}, "list_of_orders": [{"order": "the ground state's order (spins opposed in none of the Cu–Cu pairs at 4.66 Å, all at 4.69 Å and all at 5.51 Å)", "energy_meV_per_magnetic_atom": -1.3}, {"order": "spins opposed in none of the Cu–Cu pairs at 4.66 Å, none at 4.69 Å and all at 5.51 Å", "energy_meV_per_magnetic_atom": -0.7}, {"order": "spins opposed in none of the Cu–Cu pairs at 4.66 Å, all at 4.69 Å and none at 5.51 Å", "energy_meV_per_magnetic_atom": -0.5}, {"order": "parallel spins", "energy_meV_per_magnetic_atom": 0}, {"order": "spins opposed in all of the Cu–Cu pairs at 4.66 Å, none at 4.69 Å and all at 5.51 Å", "energy_meV_per_magnetic_atom": 0.0}]}, "structure": {"cell": {"a": 4.659, "b": 4.694, "c": 5.507, "alpha": 88.98, "beta": 67.45, "gamma": 62.44}, "sites": [["Cu", "1a", 0, 0, 0], ["Sn", "1g", 0, 0.5, 0.5], ["B", "2i", 0.4774, 0.7758, 0.2542], ["O", "2i", 0.1989, 0.0619, 0.246], ["O", "2i", 0.2225, 0.2277, 0.7488], ["O", "2i", 0.4592, 0.4949, 0.2686]], "relaxed_in": "r²SCAN", "starting_structure": "a calculated one from the Alexandria database"}, "ground_state": {"method": "r²SCAN", "program": "dft", "energy_above_hull_meV_per_atom": 47}, "notes_on_the_results": {"notes": ["By their coarse meshes of k-points, the list's energies can be several meV off.", "Spins are parallel out to 4.66 Å, and opposed in all of the Cu–Cu pairs at 4.69 Å and in all at 4.85 Å. The spins form alternating (0 1 −1) layers, 3.5 Å apart.", "This is the lowest state found from nine collinear starts. The list's distances and energies, per Cu, are from rougher runs with fewer k-points, on the structure relaxed from parallel spins. With the full k-points, and relaxed only where that promised a gain, this state lies 1.3 meV per Cu below parallel spins. Relaxing this order promised next to no gain, so its structure is the one to which the parallel start relaxed. The list leaves out further states, from +0.7 up.", "Without a U, the gap in r²SCAN of a compound with moments on an open d shell can be several times too narrow."]}}